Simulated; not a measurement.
{"formula": "Mg8B5N10I", "space_group": "Imma", "property": "point defect", "of": {"defect": "Mg vacancy", "site": ["Mg", "8i", 0.2039, 0.25, 0.0252]}, "method": {"name": "r²SCAN supercell at one k-point, searched from several starting structures in PBEsol, corrected for its size, and set against HSE06's band edges", "program": "VASP 6.6.1, with our DFT code for the band edges and the permittivity, and pydefect 0.10.1 for the correction", "known_error": "This sort of defect wasn't checked systematically, but donors' levels deeper than 0.1 eV were 0.4 eV from measured ones on average, and anion vacancies' 0.6 eV, and localised holes were up to 0.8 eV too deep; formation energies were 0.5 eV off for Schottky and Frenkel pairs, nearly all in halides, and a like calculation of neutral oxygen vacancies was 0.8 eV off."}, "notes": ["At a charge of 0 or above, the vacancy's holes can bond the anions around it in many ways. So further starting structures brought those anions together, or moved one towards the empty site. The most promising new structures, if any, were also relaxed in r²SCAN, and count where it finds them clearly lower. A still lower one isn't ruled out.", "I₂ and N₂ are taken as no richer than at 1000 K and 1 bar, and all else is at 0 K.", "The remaining notes are on the crystal's structure and ground state.", "The gap in r²SCAN is typically 20 to 30% too narrow, by our tests."], "caution": "Some of these results are doubtful; see the notes after them.", "structure": {"cell": {"a": 9.347, "b": 13.526, "c": 11.18}, "sites": [["Mg", "8f", 0.2487, 0, 0], ["Mg", "8g", 0.25, 0.0657, 0.25], ["Mg", "8g", 0.25, 0.6452, 0.25], ["Mg", "8i", 0.2039, 0.25, 0.0252], ["B", "4e", 0, 0.25, 0.8463], ["B", "8h", 0, 0.0443, 0.6481], ["B", "8h", 0, 0.1138, 0.0994], ["N", "8i", 0.1425, 0.25, 0.8492], ["N", "16j", 0.1424, 0.0432, 0.65], ["N", "16j", 0.1431, 0.1152, 0.0972], ["I", "4e", 0, 0.25, 0.4031]], "relaxed_in": "r²SCAN", "starting_structure": "a measured one from the Crystallography Open Database"}, "values": {"host_band_gap_eV": 3.93, "stable_charges": null, "transition_levels": [{"charges": "0/-1", "above_valence_band_eV": null, "below_conduction_band_eV": null}, {"charges": "-1/-2", "above_valence_band_eV": 2.31, "below_conduction_band_eV": 1.62, "kind": "hole localised at the defect"}], "formation_energy_with_fermi_level_at_valence_band_top_eV": {"+2": 4.83, "+1": 5.13, "0": null, "-1": 6.61, "-2": 8.91}, "formation_energy_with_fermi_level_in_mid_gap_eV": 4.64, "growth_for_these_energies": {"favours_the_defect": "most", "chemical_potentials_from_elements_at_0_K_eV": {"Mg": -0.85}, "in_equilibrium_with": ["the phases into which the crystal would decompose, in its place", "N₂ gas at 1000 K and 1 bar", "solid Mg₃N₂ from the Materials Project"]}, "opposite_growth": {"chemical_potentials_from_elements_at_0_K_eV": {"Mg": 0.0}, "in_equilibrium_with": ["the phases into which the crystal would decompose, in its place", "elemental Mg"], "adds_to_formation_energy_eV": 0.85}, "unpaired_electrons": {"-1": 1, "-2": 0}, "capture_of_a_carrier": {"charge_before": -1, "captures": "electron", "zero_phonon_line_eV": 1.62, "relaxation_energy_eV": 0.63, "mean_phonon_energy_meV": 111, "huang_rhys_factor": 5.6, "classical_barrier_to_nonradiative_capture_eV": 0.4, "emission_peak_if_radiative_eV": 1.0, "emission_width_at_300_K_eV": 0.63}}, "ground_state": {"method": "r²SCAN", "program": "our DFT code", "energy_above_hull_meV_per_atom": 13, "magnetic_order": "none"}, "notes_on_the_results": {"notes": ["Charges from +2 to −2 were calculated, in a supercell of 96 atoms whose images lie 9.9 Å apart. There, at one mean-value k-point, away from Γ, VASP relaxed 25 defect structures with PBEsol, and then, with r²SCAN, the best at each charge that the defect held. A relaxation stops, often at its first step in the second functional, once it is predicted to gain under 4 meV more in the first or 8 meV in the second, and that gain is counted. One that runs out of steps may have up to 50 meV left. The size correction (after Kumagai and Oba) uses a static permittivity of 5.2 to 7.2 by axis. Of three sites it is on the one that is lowest at a charge of −2, by 0.56 and 0.96 eV in PBEsol. Its other charges were started only there, and on another site its levels may differ. Of the four sites that Mg has, only three were calculated.", "Aligned by the mean electrostatic potential, HSE06's valence-band top lies 0.57 eV below r²SCAN's, and its conduction-band bottom 0.19 eV above r²SCAN's, whose gap is 3.17 eV with the supercell's settings. These values leave out spin–orbit coupling, which hardly changes the ground state's gap. Unless it is said below, a deep level stays put while those edges move, so its depth changes by that edge's shift.", "The level (0/−1) isn't given: a further hole may well be held like the one before it, but this method can't show how deeply. At the level (−1/−2) the hole is localised on a single N (one with 1 B and 2 Mg neighbours). Its energy is taken from the orbital that it empties, in the distorted cell with that orbital filled, since r²SCAN would spread it out, and moves with the valence-band top from r²SCAN to HSE06.", "At a charge of −2, its 3 nearest N (at first 2.06 Å away) move about 0.35 Å outwards. At a charge of +1, with one unpaired electron and 82% of the atoms' spin on one N and one I, one I atom nearby moves 3.1 Å, into the empty site, and then has 3 N at 2.29 to 2.75 Å and 2 B at 2.73 Å. At a charge of +2, one I atom nearby moves 3.2 Å, into the empty site, and then has 3 N at 2.07 to 2.25 Å. At a charge of −1 the defect has the localised hole. 58% of its orbital is on one N, with 17% on another N nearby. The first N's bond to B, of 1.30 Å, lengthens by 0.03 Å, and its 2 bonds to Mg, of 1.97 Å, lengthen by 0.08 Å.", "These energies put the crystal 13 meV per atom above its competing phases of other formulas, which is within the functional's error, so it is taken as level with them, which narrows the chemical potentials' range or fixes them.", "At a charge of −1 the defect can capture an electron from the conduction-band bottom, which frees 1.62 eV. The atoms then move, by 1.6 amu^½ Å in mass-weighted distance, and give 0.63 eV to phonons, so the emission peaks at 1.00 eV. Of that relaxation, 0.21 eV is the correction for the cell's size, mostly for the ions' polarisation beyond it. The motion and its forces are only those within the cell. By the forces that set off that motion, the phonons' mean energy is 111 meV, and so the Huang–Rhys factor is 5.6. That makes the band 0.62 eV wide at half its height in the cold, and 0.63 eV at 300 K. The two states' parabolas cross 0.40 eV up, which is the classical barrier to capture without light. Any error in HSE06's gap passes into these energies. Stiff modes rule the phonons' mean energy, so the Huang–Rhys factor is a lower bound. In our tests in GaN, this method's emission peaks were 0.15 to 0.9 eV too low.", "These further numbers aren't settled. A state at a charge of 0 isn't counted, since this method can't put a further, loosely held hole on the same footing as the trapped first one. If it is counted, then by r²SCAN's own states, at +2, +1, 0, −1 and −2, without the trapped one, (+1/0) lies 0.69 eV above the valence-band top, and (0/−1) lies 1.20 eV above the valence-band top.", "By this method a hole also traps itself in the perfect crystal, by 0.33 eV, so no more than the rest of its depth binds it to the defect. Whether a charge more positive than 0 is stable isn't known, since that turns on an energy that this method can't give.", "These numbers aren't settled, and are only for information. The charges that came out stable are +2, +1, −1 and −2. With the Fermi level at the valence-band top, the formation energy came out at 6.36 eV or less at a charge of 0. A bound isn't a run's energy, but that of the next charge with a weakly bound carrier added. Counted from the valence-band top, the runs put the level (+2/+1) at 0.30 eV and the level (+1/−1) at 0.74 eV.", "At a charge of +1 and +2 it has in effect become I on Mg's site beside a vacancy of I. No barrier to that change was calculated, so a plain vacancy may persist, with other levels. Only the nearest neighbours are listed, so longer bonds may be left out. HSE06 often makes so wide a gap too narrow, by a few tenths of an eV or, in the widest, by over 2 eV, so levels may lie further from one edge or both than is given, and one just inside the true gap may be missed. The edges' error also passes into the formation energies of charged states, and of those with a shallow or localised carrier."]}, "run_times": {"this_property": ["Our DFT code, HSE06 single point (48 atoms, 2×2×2 k-mesh): 2.1 min on 16 vCPUs (Intel Xeon).", "Our DFT code, r²SCAN single point with band energies (48 atoms, 3×3×3 k-mesh, bands at 4 k-points): 8 s on 16 vCPUs (AMD EPYC).", "Our DFT code, r²SCAN DFPT Γ-point phonons, permittivity and Born charges with their ground state (48 atoms, 16 k-points, further k-points of its own for the field's response): 1.8 min on 16 vCPUs (AMD EPYC).", "pydefect, finite-size charge corrections, 29 runs: 2 to 10 s each on 4 vCPUs, summing to 1.8 min.", "Its runs, timed or not, include those on the perfect crystal, and any on an element, but not those behind its hull of competing phases."]}}